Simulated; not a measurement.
{"formula": "CaAgF5", "space_group": "P-1", "property": "relaxed structure and formation energy", "method": {"name": "r²SCAN", "program": "dft", "known_error": "On oxides and halides in our tests, it missed measured formation enthalpies by 0.07 eV per atom and volumes by 1% on average. Its competing phases and elements may have used one too. Put on one zero, their energies agreed within 0.13 meV per atom in nine of ten, but about one magnetic run in fifty ended in another state."}, "notes": ["DFT took every step of the relaxation. No distortion of lower symmetry was looked for, except any that an order of spins or orbitals brings, so the crystal may be unstable against one.", "The hull is built from a list of measured and predicted phases of these elements, in the same method. Most of those were relaxed by a learned potential and then loosely by DFT, which in a few left the potential's cell as it was.", "In our tests the cohesive energies of 22 transition metals missed by 0.4 eV per atom on average, and a compound carries its elements' errors in proportion.", "A label such as Ag1 counts that element's sites, in the structure's order.", "The formation energy is relative to fcc Ag, fcc Ca and F₂ molecules.", "Its gap is called direct or indirect in the zone of the magnetic cell, which is twice as large as the crystal's primitive cell and folds its bands.", "r²SCAN can choose the wrong magnetic order, or give one to a crystal that really has none."], "caution": "Some of these results are doubtful; see the notes after them.", "structure": {"cell": {"a": 5.639, "b": 5.812, "c": 7.967, "alpha": 107.95, "beta": 95.84, "gamma": 110.07}, "sites": [["Ag", "1a", 0, 0, 0], ["Ag", "1g", 0, 0.5, 0.5], ["Ca", "2i", 0.4634, 0.228, 0.7636], ["F", "2i", 0.1171, 0.8868, 0.7627], ["F", "2i", 0.2172, 0.3749, 0.6156], ["F", "2i", 0.2545, 0.8933, 0.1275], ["F", "2i", 0.3062, 0.3511, 0.038], ["F", "2i", 0.3083, 0.761, 0.4704]], "relaxed_in": "r²SCAN", "before_relaxation": {"source": "a calculated one from the Materials Project", "space_group": "P-1", "cell": {"a": 5.751, "b": 5.817, "c": 8.121, "alpha": 110.45, "beta": 96.32, "gamma": 108.87}, "sites": [["Ag", "1a", 0, 0, 0], ["Ag", "1g", 0, 0.5, 0.5], ["Ca", "2i", 0.4581, 0.2105, 0.7521], ["F", "2i", 0.1, 0.8586, 0.7578], ["F", "2i", 0.2149, 0.3672, 0.6219], ["F", "2i", 0.2606, 0.9056, 0.1264], ["F", "2i", 0.3048, 0.3514, 0.0288], ["F", "2i", 0.3235, 0.7777, 0.4759]]}}, "values": {"formation_energy_eV_per_atom": -2.436, "energy_above_hull_meV_per_atom": 77, "cohesive_energy_eV_per_atom": 3.77, "band_gap_eV": 0.56, "gap_is_direct": false, "least_direct_gap_eV": 0.59, "density_g_per_cm3": 3.56, "volume_Å3_per_atom": 16.21, "magnetic_order": "antiferromagnetic", "kind_of_order_is_decided_in_this_method": false, "net_moment_μB_per_formula_unit": 0.0, "dimensions_of_bonding": 3, "is_polar": false, "nearest_neighbours_Å": {"Ag–F": 1.92, "Ca–F": 2.16}, "neighbours": {"Ag1": "6 F (2 at 2.04, 2 at 2.06 and 2 at 2.08 Å) [AgF₆ octahedron, angles 80 to 100°]", "Ag2": "6 F (2 at 1.92, 2 at 1.97 and 2 at 2.38 Å) [AgF₆ octahedron, uneven bonds, angles 75 to 105°]", "Ca": "7 F (6 at 2.16 to 2.44 and 1 at 2.76 Å) [distorted CaF₇ pentagonal bipyramid]", "F1": "2 Ag at 2.06 and 2.38 Å and 1 Ca at 2.25 Å", "F2 and F3": "1 Ag at 1.92 to 2.04 Å and 1 Ca at 2.16 to 2.27 Å", "F4": "1 Ag at 2.08 Å and 2 Ca at 2.28 and 2.44 Å", "F5": "1 Ag at 1.97 Å and 2 Ca at 2.38 and 2.76 Å"}, "shortest_distances_of_other_pairs_Å": {"Ag–Ca": 3.51, "Ca–Ca": 3.98}, "lowest_mixture_of_other_formulas": [{"formula": "CaAg2F8", "space_group": "P4/mcc", "share_of_atoms": 0.786, "formation_energy_eV_per_atom": -2.041, "structure_is_by_analogy": true}, {"formula": "CaF2", "space_group": "Fm-3m", "share_of_atoms": 0.214, "formation_energy_eV_per_atom": -4.245, "structure_is_from": "the Materials Project"}], "energy_above_that_mixture_meV_per_atom": 77, "lower_form_from_a_second_start": {"space_group": "P-1", "cell": {"a": 5.425, "b": 4.508, "c": 8.447, "alpha": 110.5, "beta": 86.04, "gamma": 97.97}, "sites": [["Ag", "1a", 0, 0, 0], ["Ag", "1g", 0, 0.5, 0.5], ["Ca", "2i", 0.4714, 0.4247, 0.7878], ["F", "2i", 0.2905, 0.9409, 0.8422], ["F", "2i", 0.1113, 0.2818, 0.6351], ["F", "2i", 0.1992, 1.169, 0.2025], ["F", "2i", 0.2581, 0.5599, 0.0263], ["F", "2i", 0.3355, 0.6987, 0.482]]}}, "notes_on_the_results": {"notes": ["A second start reached a lower form with another magnetic state, so the kind of order isn't decided.", "Through its 6 F, each Ag shares edges with 2 Ca, and corners with 2 Ag (Ag–F–Ag 138°) and 4 Ca. Through its 7 F, Ca shares edges with 2 Ag and 2 Ca, and corners with 4 Ag.", "Started from a learned potential's guess instead, DFT relaxes the crystal into another form, with space group P-1 and 13.68 Å³ per atom, which is 22 meV per atom lower, and which the energy above the hull doesn't count. That form has no moments.", "Neighbours in that form: Ag1 has 8 F (2 at 1.95, 2 at 1.98 and 4 at 2.66 Å) [AgF₄ square, angles 85 to 95°]. Ag2 has 6 F (2 at 1.92, 2 at 1.93 and 2 at 2.67 Å) [AgF₄ square]. Ca has 7 F at 2.19 to 2.53 Å. F1 has 1 Ag at 1.98 Å and 2 Ca at 2.44 and 2.53 Å. F2 and F5 have 1 Ag at 1.92 to 1.93 Å and 1 Ca at 2.30 to 2.35 Å. F3 has 2 Ag at 1.95 and 2.67 Å and 1 Ca at 2.36 Å. F4 has 2 Ca at 2.19 and 2.20 Å (103° apart) and 2 Ag at 2.66 Å. The shortest Ca–Ca distance is 3.43 Å and Ag–Ca 3.68 Å.", "The other values and the later notes are of the crystal, and not of that form.", "Another structure of this formula, one from the Materials Project in space group P-1 too but 13% smaller in volume, lies 13 meV per atom below the crystal. That structure has a formation energy of −2.449 eV per atom and 14.1 Å³ per atom, and is listed with 14 atoms in its primitive cell. On its own mesh of k-points, that structure's gap is 1.1 eV in r²SCAN.", "Without a U, the gap in r²SCAN of a compound with moments on an open d shell can be several times too narrow."]}, "run_times": {"relaxation_and_ground_state": ["The learned potential PET-MAD, first guess at the structure, which DFT may not use (14 atoms): 18 s on 4 vCPUs (AMD EPYC).", "r²SCAN single point, 12 runs: from 7 s (14 atoms, 72 k-points, spin-polarised, light settings) to 31 s (14 atoms, 192 k-points, spin-polarised) on 16 vCPUs, summing to 2.5 min.", "r²SCAN single point, 8 runs: from 10 s (14 atoms, 72 k-points, light settings) to 42 s (28 atoms, 36 k-points, spin-polarised, light settings) on 4 vCPUs, summing to 3.2 min.", "r²SCAN single point, 4 runs (spin-polarised): from 3 s (14 atoms, 196 k-points) to 4 s (28 atoms, 96 k-points) on one H100 GPU, summing to 13 s.", "r²SCAN relaxation, 3 runs (14 atoms): from 11 s (108 k-points, 7 steps) to 24 s (100 k-points, spin-polarised, 6 steps) on 16 vCPUs (AMD EPYC), summing to 58 s.", "r²SCAN single point with band energies, 2 runs (28 atoms, 96 k-points, spin-polarised): 4 s (bands at 15 k-points) and 6 s (bands at 184 k-points) on one H100 GPU.", "r²SCAN single point with band energies (28 atoms, 96 k-points, bands at 90 k-points, spin-polarised): 72 s on 16 vCPUs (AMD EPYC).", "Together these used 88 vCPU-minutes and 24 s of an H100."]}}